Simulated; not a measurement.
{"subject": "InGaZnO₄ with Tl on 6.25% of the Zn sites (7.7×10²⁰ cm⁻³)", "series": ["Dopants on 6.25% of the Zn sites of InGaZnO₄ (7.7×10²⁰ cm⁻³)", "Tl on Zn in InGaZnO₄"], "host": {"name": "InGaZnO₄", "space_group": "R3m", "conventional_vectors_ang": {"a": [-1.655, 2.867, 0.0], "b": [3.311, 0.0, 0.0], "c": [0.0, 0.0, -25.765]}, "about": "Its lattice was relaxed beforehand in our DFT code, with r²SCAN. It's a crystal with its Ga and Zn in separate layers. Real IGZO has those mixed, and in transistors is mostly amorphous.", "conduction_edge_at": "Γ", "valence_edge_at": "0.33 of the way from Γ to Z"}, "cell": {"about": "One neutral dopant in a periodic cell with the undoped lattice, so the dopants form an ordered array, all of them substitutional, with no pairs, clusters or compensating defects. It doesn't show whether so much can be dissolved, or how much of it would be active in a real sample. In particular, one neutral dopant can't form a negative DX centre by taking another's electron.", "formula": "Zn15In16Ga16O64Tl", "nearest_dopants_apart_ang": 11.5, "vectors_ang": [[-6.621, 3.823, 8.588], [6.621, 3.823, 8.588], [0.0, 7.646, -8.588]]}, "structure": {"method": "r²SCAN in VASP 6.6.1 (our patched build), on a k-mesh of 3×3×3, through Γ, with our own optimiser. PBEsol first relaxed 6 starts with no symmetry in a cell of 63 atoms: the dopant on its site, with its neighbours moved out or in, with a bond broken in either of two ways, and shaken. r²SCAN then relaxed the lowest few there, each with the symmetry that it nearly had, and the best once more with no symmetry and a bond stretched. The lowest, and up to three others that might be lower at this concentration, were then relaxed in this cell. A form with less symmetry is taken only if it's lower by about 0.03 eV. In r²SCAN, a dopant whose valence differs from the replaced atom's began with a moment, and unless one is given lost it, or was lower without it. A hybrid's own relaxation, which wasn't run, might trap a carrier that this leaves free.", "site": "Zn site, beside 4 O", "point_group": "3m", "keeps_the_site's_symmetry": true, "dopant's_move_ang": 0.03, "bonds_ang": ["O 2.131", "O 2.181", "O 2.181", "O 2.181"], "the_replaced_atom's_bonds_ang": ["O 1.969", "O 1.993", "O 1.993", "O 1.993"], "atoms_near_the_dopant_ang": ["Tl 0.000 0.000 0.000", "O 0.000 0.000 -2.131", "O 1.805 -1.042 0.640", "O -1.805 -1.042 0.640", "O 0.000 2.085 0.640", "O 0.000 0.000 2.490", "Ga 1.686 -0.974 2.619", "Ga -1.686 -0.974 2.619", "Ga 0.000 1.947 2.619", "Zn 1.698 2.923 0.007", "Zn -1.683 -2.932 0.007", "Zn -1.698 2.923 0.007", "Zn -3.380 0.009 0.007", "Zn 1.683 -2.932 0.007", "Zn 3.380 0.009 0.007", "In 1.682 -0.971 -3.096", "In -1.682 -0.971 -3.096", "In 0.000 1.942 -3.096", "O 1.641 2.853 -1.950", "O -1.650 -2.848 -1.951", "O -1.641 2.853 -1.951", "O -3.291 -0.005 -1.950", "O 1.650 -2.848 -1.951", "O 3.291 -0.005 -1.950", "O 0.000 -3.817 0.589", "O 3.305 1.908 0.589", "O -3.305 1.908 0.589"]}, "lattice_strain": {"method": "r²SCAN in VASP 6.6.1 (our patched build): the doped cell's stress, less the undoped cell's and corrected for the plane waves' cutoff and the forces left on its atoms, over the host's stiffness. This is the strain that would free the cell, to first order, averaged over the dopant's orientations. It includes the free carriers' own effect. The bands below are at the undoped lattice, and the gap's further change is the undoped host's under this strain, in r²SCAN.", "known_error": "Against measured lattices, for 17 dopants in Si, Ge, diamond, GaAs, GaSb and two oxides, the median error in the strain over the dopants' density was 0.25 Å³, or 9%, with every sign right, which passed our check. In those oxides, Nb's in SrTiO₃ was 1% too large, and Sn's in In₂O₃ 37% too small. It has no layered host.", "mean_linear_strain_percent": 0.339, "by_axis_percent": {"across c": 0.198, "along c": 0.62}, "linear_strain_over_the_dopants'_density_ang3": 4.42, "gap's_further_change_eV": -0.046}, "bands": {"method": "Each method is a self-consistent run in VASP 6.6.1 (our patched build) on the structure above, with a Gaussian smearing of 0.08 eV and no spin–orbit coupling. Our own script unfolds its orbitals by projecting them on the host's Bloch states. A doped cell's band edge is where most of the weight of the host's edge state has gone, so the dopant's own states may lie in the gap beyond it. Where the dopant splits degenerate states, an edge or valley is the mean of those that fold onto one k-point of the cell. Changes are from the same cell with no dopant, and an edge's own shift is against the mean potential at the cores of the host's atoms beyond the dopant's neighbours. A share on an atom is that of the weight within all the atoms' spheres. Carriers count as free where over half of their orbital (or 35%, if that gives a whole number of them) lies on the host's few states nearest the edge, or nearly all on its nearest dozen, and the edge itself holds some. Two filled orbitals that share one such state evenly count as one. The plane waves reach 430 eV, with the PAW files Ga_d_GW, In_d_GW, O_GW, Tl_d_GW and Zn_GW. The undoped host's Fermi surface for that many carriers comes from fine k-meshes of its primitive cell, in the same method, at 0 K, and gives the rigid bands' values. The unfolded band's shift and slope at one pair of k-points then give the values with the dopant, and those with the same carriers in a uniform background in its place. Those points lie away from the array's Bragg planes, on HSE06's surface for the nearest of 0.5, 1, 2 or 3 carriers in the cell. An ordered array also slows an orbital just by mixing in the host's states that it folds nearby, as a random alloy wouldn't. So the slope is divided by that which the same mixture of up to 14 of the nearest would have in the rigid bands. The Fermi level and the edges keep the array's repulsion between those states, except among nearly level ones, whose mean is taken. The optical mass is ne²/ε₀ωp², with ωp unscreened, so a measured plasma edge lies lower by about √ε∞. It has no enhancement by phonons. None of these functionals has the carriers' dynamical screening, which narrows a real doped crystal's gap, and only the hybrid has part of their exchange. The absorption edge is the lowest vertical transition that the carriers don't block, whether or not it's allowed, with no excitons or band tails. The band that holds no carriers is taken to shift as its edge does.", "known_error": "The masses missed our check against measured plasma energies: for 10 pairs of host and dopant, HSE06's median error was 32%, and the meta-GGAs' 19 to 34%. In HSE06, Mo in In₂O₃ got no mass, and counts as a miss. P in Ge was within 1%, Sn in In₂O₃ about 10% too light, C in GaAs 45% too heavy, and Nb in SrTiO₃ 65% too light. Two labs' masses for Al in ZnO themselves differ by a factor of 1.8. The rise of the absorption edge, or of the Fermi level over the valence edge, missed our check: for 10 donors in oxides and GaN, HSE06's was always above the measured one, by a median of 0.24 eV, or 82%, and the meta-GGAs' by 0.23 to 0.29 eV. It had the right order in 39 of the 41 pairs of one lab's samples that differ by over 0.05 eV. The gap's narrowing by carriers missed our check: for Si in β-Ga₂O₃ and Zn in GaAs, HSE06 gave only about 12% of that inferred from measurements, and the meta-GGAs about 5%. Which of a dopant's carriers are bound, and its own levels, weren't checked against measurements, and one dopant in a cell can't be a mixture of charge states. Mo on 6.25% of In₂O₃'s In sites has no free electrons here in HSE06, though measured Mo-doped films have 2 to 5×10²⁰ cm⁻³. In our tests on F in ZnO and Al in Si, a cutoff of 620 eV with finer grids moved the meta-GGAs' change of gap, Fermi level and mass by at most 1%. For Al in 54 atoms of Si, a finer k-mesh moved HSE06's by 3%, 1% and under 1%. The array's shape matters. For 147 dopants in two shapes of cell, scaled to one concentration, r²SCAN's change of gap differed by a median of 0.012 eV (28% of it), and for one in ten by over 0.04 eV, or more than its own size. Between two shapes of cell, for 120 donors and acceptors in r²SCAN, the dopant's effect on the Fermi level differed by a median of 0.006 eV (2% of its depth), and for one in ten by over 0.04 eV (9%). Its effect on the mass differed by under 4% of the mass for nine in ten.", "r²SCAN, a meta-GGA": {"k_mesh": "3×3×3, through Γ", "spin": "It was run without spin.", "outcome": "Each dopant gives 1 free electron to the host's conduction band, or 7.7×10²⁰ cm⁻³.", "undoped_gap_eV": 1.746, "gap_change_eV": -0.13, "conduction_edge": {"shift_eV": -0.181, "weight_kept_percent": 93, "on_the_dopant_percent": 6.9}, "valence_edge": {"shift_eV": -0.051, "weight_kept_percent": 94, "on_the_dopant_percent": 0.3}, "free_electrons": {"with_the_dopant": {"fermi_level_above_the_conduction_edge_eV": 0.87, "fermi_level_above_the_valence_edge_eV": 2.485, "absorption_edge's_rise_eV": 0.741, "optical_mass_in_electron_masses": 0.435, "unscreened_plasma_energy_eV": 1.56}, "undoped_in_a_uniform_background": {"gap_change_eV": -0.001, "fermi_level_above_the_conduction_edge_eV": 1.003, "absorption_edge's_rise_eV": 1.003, "optical_mass_in_electron_masses": 0.389, "unscreened_plasma_energy_eV": 1.65}, "undoped_with_rigid_bands": {"fermi_level_above_the_conduction_edge_eV": 1.0, "absorption_edge's_rise_eV": 1.001, "optical_mass_in_electron_masses": 0.39, "optical_mass_by_axis": {"across c": 0.388, "along c": 0.394}, "unscreened_plasma_energy_eV": 1.65, "states_at_the_fermi_level_per_eV_cm3": 1.5e+21}}, "band_at_the_fermi_surface": {"slope_over_the_undoped_band's": 0.9, "with_only_the_seven_nearest_put_down_to_the_array": 0.88, "with_the_array's_own_slowing": 0.66, "weight_kept_percent": 58, "on_the_dopant_percent": 19.0, "mostly_in_its_shell": "s", "on_the_replaced_atom_when_undoped_percent": 0.5}, "notes": ["The dopant's effect on the Fermi level's depth is uncertain. Against the uniform background it's -0.13 eV by the sampled k-points, but -0.08 eV by the two cells' own k-meshes, of a depth of 0.87 eV.", "The mass with the dopant is rough, and may change much with the cell, since the band keeps only 58% of its weight at the sampled k-points."]}, "TASK, a meta-GGA made for band gaps": {"k_mesh": "3×3×3, through Γ", "spin": "It was run without spin.", "outcome": "The dopant mixes so strongly with the host's conduction band that its electrons are neither clearly free nor clearly bound, so they are given no number, Fermi level or mass.", "undoped_gap_eV": 2.672, "gap_change_eV": -0.243, "conduction_edge": {"shift_eV": -0.28, "weight_kept_percent": 86, "on_the_dopant_percent": 13.0, "split_between": [{"shift_eV": -0.28, "weight_percent": 85}, {"shift_eV": 1.037, "weight_percent": 14}]}, "valence_edge": {"shift_eV": -0.038, "weight_kept_percent": 95, "on_the_dopant_percent": 0.4}}, "LAK, a meta-GGA made for gaps and bonding": {"k_mesh": "3×3×3, through Γ", "spin": "It was run without spin.", "outcome": "Each dopant gives 1 free electron to the host's conduction band, or 7.7×10²⁰ cm⁻³.", "undoped_gap_eV": 1.978, "gap_change_eV": -0.14, "conduction_edge": {"shift_eV": -0.189, "weight_kept_percent": 92, "on_the_dopant_percent": 8.3, "split_between": [{"shift_eV": -0.189, "weight_percent": 92}, {"shift_eV": 1.355, "weight_percent": 8}]}, "valence_edge": {"shift_eV": -0.05, "weight_kept_percent": 94, "on_the_dopant_percent": 0.3}, "free_electrons": {"with_the_dopant": {"fermi_level_above_the_conduction_edge_eV": 0.815, "fermi_level_above_the_valence_edge_eV": 2.654, "absorption_edge's_rise_eV": 0.678, "optical_mass_in_electron_masses": 0.448, "unscreened_plasma_energy_eV": 1.54}, "undoped_in_a_uniform_background": {"gap_change_eV": 0.01, "fermi_level_above_the_conduction_edge_eV": 0.973, "absorption_edge's_rise_eV": 0.984, "optical_mass_in_electron_masses": 0.393, "unscreened_plasma_energy_eV": 1.64}, "undoped_with_rigid_bands": {"fermi_level_above_the_conduction_edge_eV": 0.971, "absorption_edge's_rise_eV": 0.973, "optical_mass_in_electron_masses": 0.393, "optical_mass_by_axis": {"across c": 0.39, "along c": 0.399}, "unscreened_plasma_energy_eV": 1.64, "states_at_the_fermi_level_per_eV_cm3": 1.5e+21}}, "band_at_the_fermi_surface": {"slope_over_the_undoped_band's": 0.88, "with_only_the_seven_nearest_put_down_to_the_array": 0.86, "with_the_array's_own_slowing": 0.6, "weight_kept_percent": 53, "on_the_dopant_percent": 22.0, "mostly_in_its_shell": "s", "on_the_replaced_atom_when_undoped_percent": 0.5}, "notes": ["The dopant's effect on the Fermi level's depth is uncertain. Against the uniform background it's -0.16 eV by the sampled k-points, but -0.09 eV by the two cells' own k-meshes, of a depth of 0.82 eV.", "The mass with the dopant is rough, and may change much with the cell, since the band keeps only 53% of its weight at the sampled k-points."]}, "no_result": {"HSE06": "It wasn't run in this cell."}, "agreement": "The methods that give one agree on the number of free carriers. At the undoped lattice the gap narrows in r²SCAN, TASK and LAK. Against the rigid bands', the optical mass rises in r²SCAN and LAK."}, "run_times": ["PBEsol relaxation of a doped cell in VASP, 6 runs (63 atoms): 272 to 490 s each on 8 vCPUs (AMD EPYC, Intel Xeon).", "r²SCAN relaxation of a doped cell in VASP, 3 runs (63 to 112 atoms): 3,632 to 4,621 s each on 32 vCPUs (AMD EPYC, Intel Xeon).", "r²SCAN bands of the doped cell in VASP (112 atoms): 1,150 s on 32 vCPUs (AMD EPYC).", "r²SCAN bands of the undoped cell in VASP (112 atoms): 1,329 s on 32 vCPUs (Intel Xeon).", "r²SCAN bands of the undoped cell with carriers in a uniform background in VASP (112 atoms): 1,928 s on 32 vCPUs (AMD EPYC).", "TASK bands of the doped cell in VASP (112 atoms): 3,101 s on 32 vCPUs (AMD EPYC).", "TASK bands of the undoped cell in VASP (112 atoms): 3,031 s on 32 vCPUs (AMD EPYC).", "TASK bands of the undoped cell with carriers in a uniform background in VASP (112 atoms): 2,335 s on 32 vCPUs (AMD EPYC).", "LAK bands of the doped cell in VASP (112 atoms): 1,870 s on 32 vCPUs (AMD EPYC).", "LAK bands of the undoped cell in VASP (112 atoms): 1,080 s on 32 vCPUs (Intel Xeon).", "LAK bands of the undoped cell with carriers in a uniform background in VASP (112 atoms): 1,717 s on 32 vCPUs (AMD EPYC).", "r²SCAN stress of the doped cell in VASP (112 atoms): 2,885 s on 32 vCPUs (AMD EPYC).", "r²SCAN stress of the undoped cell in VASP (112 atoms): 1,818 s on 32 vCPUs (AMD EPYC)."]}